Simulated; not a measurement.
{"series": "The resistivity of foreign atoms between the sites of CaSi2", "what_changes": "the foreign element", "about": "These values are gathered from the members' own records, and the series may have further members that aren't given here. A pair of members is compared in the methods that have both. The methods disagree on it if two put it in opposite orders, each by more than any stated margin, and it's otherwise too close to tell if one is within that margin. Signs are counted likewise. A percentage is null where the mean size is within the margin. Agreement between methods doesn't show that they're right.", "quantities": [{"quantity": "the added resistivity in the dilute limit, in µΩ·cm per at.%, as a mean over directions", "methods_and_checks": ["The cold residual resistivity of a lone relaxed defect, by plane-wave PAW DFT, with no spin–orbit coupling. This method passed its lab check on elemental metals. The main method differed from the measured residual resistivities of 67 solutes and vacancies, in 12 elemental metals, by 30% on average, where our limit for passing is 35%. The 6 vacancies were off by a factor of 1.6 on average (5 too high), and the 12 solutes in cobalt by a factor of 1.6 on average (11 too low). The worst was a magnetic solute, too low by a factor of 4.9 in r²SCAN, but within a quarter in three other functionals. The main method differed from 6 less certain values, among them Ru's only two, by a factor of 2.3 on average. We found no measurement for Rh, Ir or a compound."], "members": [{"member": "C", "note": "A host atom has moved 0.69 Å from its site, so the name says only how the defect began, and the method is less reliable for it.", "r²SCAN": 120.0, "PBEsol": 84.9, "RPBE": 108.0, "LAK": 162.0}, {"member": "N", "r²SCAN": 35.8, "PBEsol": 29.6, "RPBE": 32.0, "LAK": 42.8}, {"member": "O", "r²SCAN": 21.9, "PBEsol": 18.1, "RPBE": 20.3, "LAK": 26.7}, {"member": "Cl", "note": "A host atom has moved 0.82 Å from its site, so the name says only how the defect began, and the method is less reliable for it.", "r²SCAN": 106.0, "PBEsol": 86.2, "RPBE": 102.0, "LAK": 119.0}], "agreement": {"margin": 0.1, "all methods": {"on_each_member's_sign": {"agree": 4, "disagree": 0}, "on_each_pair's_order": {"agree": 5, "disagree": 1}}, "PBEsol against r²SCAN": {"on_each_member's_sign": {"agree": 4, "disagree": 0}, "on_each_pair's_order": {"agree": 5, "disagree": 1}, "mean_difference": -16.2, "mean_absolute_difference_as_percent_of_the_mean_size": 22.9, "mean_absolute_difference_in_changes_between_members_as_percent_of_their_mean_size": 29.5}, "RPBE against r²SCAN": {"on_each_member's_sign": {"agree": 4, "disagree": 0}, "on_each_pair's_order": {"agree": 6, "disagree": 0}, "mean_difference": -5.35, "mean_absolute_difference_as_percent_of_the_mean_size": 7.5, "mean_absolute_difference_in_changes_between_members_as_percent_of_their_mean_size": 8.6}, "LAK against r²SCAN": {"on_each_member's_sign": {"agree": 4, "disagree": 0}, "on_each_pair's_order": {"agree": 6, "disagree": 0}, "mean_difference": 16.7, "mean_absolute_difference_as_percent_of_the_mean_size": 23.5, "mean_absolute_difference_in_changes_between_members_as_percent_of_their_mean_size": 32.3}}}]}